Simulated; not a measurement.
{"film": "CoSi2", "face": "CoSi₂(110)", "precursor": "CoCl2", "co_reactants": ["SiH3N(CH3)2"], "about": "A calculated cycle of thermal atomic layer deposition (ALD), in growth on one face of the film itself, so it says nothing of nucleation on another material. Its values are calculated, and use a measurement only where they say so. The precursor and the process may never have been tried, and volatility wasn't calculated. * marks an adsorbed species, (g) a gas and (s) a solid. Formulas show which atoms are joined, and no multiple bonds.", "caveat": "In rev-vdW-DF2's tests of this slab with Cl, CO and an adatom, a finer k-mesh than the energies' moved an energy of adsorption by up to 0.03 eV (1.8%), a wider cell (where the site was the same) by 0.02 eV (1.3%), and more held layers by 0.03 eV (1.8%), where the percentages are of those energies' mean size.", "series": ["Thermal ALD on CoSi₂(110) with SiH3N(CH3)2, in which the metal's precursor changes", "Thermal ALD on CoSi₂(110) from CoCl2, in which the co-reactant changes", "Thermal ALD from CoCl2 and SiH3N(CH3)2, in which the film or its face changes"], "conditions": "CoCl2 at 10 Pa for 2 s, then SiH3N(CH3)2 at 100 Pa for 10 s, each followed by 5 s in vacuum. Single CoCl2 units are in equilibrium with larger molecules, which are taken to land as such units with no barrier.", "method": {"slab": "The slab was cut from the crystal at rev-vdW-DF2's lattice (a = 5.349 Å), and is 7.6 Å thick, with its lowest 60% of atoms held and Co and Si outermost. In rev-vdW-DF2 its surface energy is 16% above that of the lowest face that was tried, (111), at chemical potentials midway between those of the film's equilibria with its two neighbouring solids.", "dft": "Plane-wave PAW DFT in our DFT code. Each adsorbed fragment and each step was calculated alone on a slab about 11 to 14 Å wide. Learned potentials proposed poses and paths, and rev-vdW-DF2 gave the structures and the adsorbates' harmonic vibrations. r²SCAN+rVV10, optB88-vdW and RPBE are single points on those. optB88-vdW is close kin to rev-vdW-DF2, so their agreement shows little. RPBE has no dispersion, and can leave a molecule unbound on those structures, which acts as a false barrier to its landing, so its kinetics means little for bulky precursors.", "network": "The steps were listed by rule: the loss of each ligand, the scissions of small fragments, chosen transfers of H and of ligands, and the ways to volatile products. A step outside that list may be faster. A metal complex or silane that any of our cycles doses is taken only in the pose in which it lands, even where a step makes it on the face. Some have a form that is lower by 0.2 to about 2 eV, so such a step can be far too slow. A larger ligand breaks down only by the one or two routes that a rough search with the learned potential PET-MAD found easiest, and takes H in one order. That choice matters: for one Ru precursor, adding other cycles' carbon fragments cut the growth 7 to 600 times, and the precursor's own deposition thousands of times.", "rates": "Harmonic transition-state theory, on the adsorbates' own modes less a saddle's lowest, with those under 50 cm⁻¹ raised to that, and ideal gases with their full entropy. There's no tunnelling, and equivalent paths count once. Diffusion and a molecule's landing in its adsorbed state are assumed to have no barrier. An atom joins or leaves a solid, with no barrier, as a bare adatom. On a flat face a lone one usually lies well above the solid, so the last ligand may leave more easily at a real step or island. A metal atom can also do so with one of the face's O, as at a kink, and in a further run with one halogen. Either can give etching, which may or may not be real. Where DFT's layers of a compound film's own elements, or of Al or Zn, gather into islands, atoms also pass straight between those and the solids, which can speed etching as well as growth, though a step's values are a lone adatom's. Other atoms first have to leave theirs.", "simulation": "Our own mean-field rate equations, with 15 sites a nm² and nothing fitted to measurements, ran from the clean face for up to 100 cycles. Residues can go on building up for thousands, so even a growth that isn't marked as still changing may later fall, or stop. By-products never return, one with a metal, Si or B but no C or H leaves no faster than its vapour pressure in that functional allows (where it isn't also a reactant, and the calculated solids and 100 Pa of O2 can make it up; RPBE's is often many powers of ten above the others', and can give false etching), and the face keeps its structure. In a cycle, residues stay on top and block the face, and a solid that their chemical potentials favour is only noted. The precursor was also run by itself, on the steps that all its cycles on this face share, and once more with its metal's carbides, nitrides, oxides and phosphides free to grow and one atomic layer of the film within reach. Any carbon of its own can also become graphite, with no barrier, in a third such run, and in no other. In those three its own O, and its N except on a nitride, are crowded as its other fragments are. No other solid has a surface of its own, so the model can miss the growth of an oxide that ends a real window. The cycles ended sooner only where they repeated exactly, or were very slow to integrate. Any others are marked as still changing if their deposit varied by over 5% plus 0.005 atoms a nm² in the last 30, unless they swing. A swing's mean can depend on the time steps. The metal and each calculated compound of the film's two elements can grow, with no barrier to nucleation or to mixing, though a bare metal atom reaches a compound only through its pure solid, and one atomic layer of the earlier film can react in each cycle, or in the whole of a reactant's run by itself. Many windows rest on that depth. Si or B that nothing takes up stays adsorbed, so its dose limits itself by assumption. Bare foreign adatoms that are under 1e-20 a site name no solid, unless the face also holds islands of them, or bare carbon chains.", "crowding": "A fragment's binding weakens as in DFT's layers of it, or of one with the same two or more atoms other than H, and steeply beyond the densest, which a small cell can make too sharp for a large ligand. Any other, and NH3, is raised by the layer's spreading pressure times its van der Waals footprint, and if it's volatile by at most its binding. Any attraction in DFT's layers is left out, unless single atoms gather into islands. A gas with a calculated vapour pressure counts as volatile above 1e-4 Pa, a sharp switch that can itself start or stop the growth. Only this cycle's own layers lend their curves, so another cycle on this face may crowd the same fragment differently. A molecule that may lie on top of the layer takes almost no room, so one that evaporates slowly can pile up past a layer. A metal complex's saddle is raised as its reactants are, and any other by the mean of its two sides. There are no hydrogen bonds between unlike species, so NH3 and H2O are hindered too much. In 5678 of our rev-vdW-DF2 calculations of a fragment or a saddle in a layer of another, made after this rule was chosen, the mean rise was 0.52 eV, and 0.80 eV by this rule, whose mean error was 0.50 eV (77% of the rises' mean size). 40% of those layers were of O, CO, Cl or F, and 75% on pure metals. A full layer can jam, since a step's products need their whole size in it, which can give a false lack of growth. Growth can be very sensitive to those sizes: making one residue 7% smaller cut one cycle's a hundredfold, and giving fragments that differ only in H their own sizes, in place of one, moved some onsets by over 200 K, in several functionals alike. The model also assumes that H crowds only H, that bare metal atoms crowd only each other, that a co-reactant's own O, N, halogen, Si, B, Al or Zn species crowd only each other (but for O beside a halide or oxide precursor), and that all the rest crowd each other. In DFT's layers those groups do crowd each other. The assumption stands in for a real layer's defects and for reactions on top of it, so the groups' amounts can add up to more than a real face holds. One further run has a single group. Where a layer was calculated in two cells, and its lone fragment binds more strongly in the wider one than in the narrower, that gain is left out, as is any smaller repulsion."}, "checks_against_measurements": ["This model missed our pass mark against published processes (70% of each outcome right, and temperatures within 50 K, better than guessing their median and 75% in order). So did an earlier version, whose cases guided its changes. It ran at its own doses, on flat faces, and is fitted to no case, but wasn't built blind to any. Growth counted, self-limited or not, at any temperature that the paper tried, unless one foreign solid stayed favoured. The figures are rev-vdW-DF2's. Its new cases are too few for a pass. Of 6 processes that grew the metal, it grew it in 3, but all of those are just old cases with one more dose. In 6 that grew an oxide or a nitride, it grew no metal, but nothing else either. For 7 precursors, its temperatures of decomposition were a mean 219 K from the published ones (42% of the absolute temperature; +162 K with its sign), or 120 K (23%; +40 K) if their carbon can become graphite, against 85 K for guessing their median. Many of the published ones are only upper bounds, and one is disputed. On the old cases, which are no test of the changes, it grew the metal in 19 of the 24 that did (RPBE in 4, and rev-vdW-DF2 in 2 if every adsorbate crowds every other), and wrongly in 3 of the 11 that didn't. It was off by 78 K (16%; +58 K) in 18 lowest reported temperatures of growth, against 47 K for guessing, and by 267 K (50%; +255 K) in 8 of decomposition, or 126 K (24%; +37 K) with graphite, against 86 K. Temperatures outside 50 to 650 °C count as those ends, and without graphite 9 of the 15 precursors didn't decompose below 650 °C. Most of the processes that grew the metal burn the ligands of Ru, Rh or Ir, and none confirms the model's growth from a chloride, or of a silicide or an aluminide.", "The model also missed our pass mark on published processes for Co, Cu, Ni, Pt, W and four nitrides, with no silicide or aluminide among them. They were listed beforehand, but the model was then changed after runs on closely related cycles, and a few weren't calculated. In rev-vdW-DF2 it grew the metal in 13 of 15 that did (7 if every adsorbate crowds every other, and 4 in RPBE), though two of those were only a Cu precursor's own decomposition. The count stayed at 13 until more of nitrogen's steps were added, which made it 14, but that came after these results had been seen, so the gain is no test. It grew the metal in just 2 of 12 more that had been set aside as poorer tests. It grew a conducting nitride in 2 of 10 that did, and only from 450 °C. Of 28 that gave an oxide, another nitride or nothing, it wrongly grew the conductor in 11 (4 with that crowding), and nothing in 14. With O₂ or O₃ as the only co-reactant, all 12 processes of Co, Cu, Ni and W really gave oxides, but it gave the metal in 7. It was off by a mean 122 K (23% of the absolute temperature; +89 K with its sign) in 11 lowest reported temperatures of growth, most of all on the nitrides, against 79 K for guessing their median. In 11 temperatures of decomposition, many only bounds and none on Cu or Ni, it was off by 264 K (51%; +264 K), or 135 K (26%; +84 K) with graphite, against 66 K. Those figures count as 650 °C the 2 that didn't grow below that, and the 7 that didn't decompose (1 with graphite).", "Against the tabulated enthalpies of 26 whole reactions of 12 precursors (halides, carbonyls and RuO₄), for each molecule of precursor, the mean absolute error was 1.57 eV (47% of the mean size) in rev-vdW-DF2, 1.59 (47%) in r²SCAN+rVV10, 1.94 (57%) in optB88-vdW and 1.76 (52%) in RPBE. Every one was too far uphill in every method, so the methods' spread doesn't show this error. VASP repeated three of them in all but RPBE, and was a further 0.05 to 0.36 eV uphill (2% to 13% of the error). In rev-vdW-DF2, 93 differences between them of over 0.3 eV (5.1 on average) were 15% off, and 95% had the right sign. So rev-vdW-DF2 missed our pass mark (0.5 eV and 15%). For 3 that burn two precursors' ligands, the mean absolute error was 5.53 eV (8.9% of the mean size) in rev-vdW-DF2, 4.46 (7.1%) in r²SCAN+rVV10, 5.67 (9.1%) in optB88-vdW and 4.88 (7.8%) in RPBE. So rev-vdW-DF2 missed our pass mark (the same).", "Against 15 barriers of small molecules on Ru, Rh, Ir and NiAl, derived from measurements (three are those of functionals that match molecular beams, one of them RPBE), the mean absolute error was 0.41 eV (46% of the mean size) in rev-vdW-DF2, 0.50 (55%) in r²SCAN+rVV10, 0.35 (39%) in optB88-vdW and 0.16 (18%) in RPBE. On average rev-vdW-DF2 put the 7 from the gas 0.56 eV (77%) too low, the 5 splittings on the surface 0.29 eV (31%) too low and the 3 recombinations 0.28 eV (22%) too high. In rev-vdW-DF2, 29 differences between them of over 0.2 eV (0.87 on average) were 58% off, and 86% had the right sign. So rev-vdW-DF2 missed our pass mark (0.2 eV and 25%, with differences under 50% off and 85% right in sign). RPBE met it. Trends between faces are barely tested. No measured case had a halogen, a precursor or a large ligand, or was on Mo or a silicide.", "Against 9 binding energies of H, O and small molecules on Ru, Rh and Ir, derived from measurements, the mean absolute error was 0.33 eV (29% of the mean size) in rev-vdW-DF2, 0.49 (43%) in r²SCAN+rVV10, 0.33 (29%) in optB88-vdW and 0.29 (25%) in RPBE. In rev-vdW-DF2, all of them were too strong. RPBE's error is mostly that of NH₃ and two alkanes, which it binds too weakly or not at all. In rev-vdW-DF2, 7 differences between them of over 0.2 eV (0.61 on average) were 25% off, and 100% had the right sign. So rev-vdW-DF2 missed our pass mark (0.2 eV and 25%, with differences under 50% off and 85% right in sign). Trends between faces are barely tested. No measured case had a halogen, a precursor or a large ligand, or was on Mo or a compound."], "this_network": {"fragments": 67, "steps": {"with a saddle": 107, "with no saddle on their lowest proposed path": 1, "dropped, since a fragment of theirs falls apart by itself": 2}, "layers": 17}, "how_steps_are_given": "Each functional's list is the reaction energy and the barrier (electronic, in eV), and log10 of the rate constant per second at 200, 300 and 400 °C. All are for the bare face, and count from reactants that lie apart, so crowding changes them. A rate is the constant times each reactant's coverage, and a landing's is for one site at its dose's pressure. The bonds and the prefactor are rev-vdW-DF2's, and the prefactor goes with the electronic barrier at 300 °C. The lists of fastest steps rank only scissions, chosen transfers and desorption, and not additions or most other reverse steps, which may be faster.", "cycle": {"simulation": "rev-vdW-DF2's at 125 °C", "outcome": "self-limited growth, off the film's composition, with solid C favoured; a dose converts or removes nearly all of the main solid within reach, so the amounts may depend on that assumed depth", "its last cycle's balance for each Co atom, to two figures, without traces but with side reactions, which an endless supply of gas can make huge": "0.42 [CoCl2]2(g) + 0.16 CoCl2(g) + 1.7 SiH3N(CH3)2(g) → 0.077 CoSi2(s) + 0.92 CoSi(s) + 0.36 SiCl3N(CH3)2(g) + 0.22 SiCl4(g) + 1.3 CH3NCH2(g) + 3.2 H2(g)", "route": "One closed route along that cycle's net flows, for one unit of CoSi. Others run beside it, so its net reaction needn't be the balance.", "net": {"reaction": "1/2 [CoCl2]2(g) + 5/3 SiH3N(CH3)2(g) → CoSi(s) + 2/3 SiCl3N(CH3)2(g) + CH3NCH2(g) + 3 H2(g)", "electronic energy, and free energy at 200, 300 and 400 °C with each gas at 1 bar, in eV": {"rev-vdW-DF2": [-2.43, -3.81, -4.04, -4.28], "r²SCAN+rVV10": [-1.67, -3.04, -3.27, -3.51], "optB88-vdW": [-2.08, -3.45, -3.68, -3.92], "RPBE": [-1.86, -3.24, -3.47, -3.71]}, "agreement": "The functionals agree on the sign at 300 °C, where they differ by up to 0.77 eV, or 21% of its mean size.", "by_other_methods": {"about": "Enthalpy at 298 K, partly from measurement. The gases and the solid's free atoms are in each method, in Gaussians, with rev-vdW-DF2's vibrations. The atoms condense by their elements' measured enthalpies of sublimation (CRC Handbook, 2000), and a compound forms from its elements in rev-vdW-DF2. It has no spin–orbit coupling, whose lowering of a heavy atom would put deposition further downhill. No rate or simulation uses it. Against the tabulated enthalpies of 12 reductions of gaseous halides and oxides by H₂, the mean absolute error was 0.46 eV (20% of the mean size) in ωB97M-V, 0.55 (23%) in ωB97M(2) and 0.35 (15%) in CCSD(T). So ωB97M-V missed our pass mark (0.5 eV and 15%). On the 26 reactions by which the slabs' methods were checked, the mean absolute error was 0.72 eV (21% of the mean size) in ωB97M-V, 0.85 (25%) in ωB97M(2) and 0.32 (9.4%) in CCSD(T). On the 3 that burn ligands, the mean absolute error was 1.68 eV (2.7% of the mean size) in ωB97M-V, 1.68 (2.7%) in ωB97M(2) and 0.32 (2.1%) in CCSD(T) (on the 1 that gave a value). No scored case had Rh or Ir. The double hybrid ωB97M(2) can break down on Ni and Co complexes: it gives 4.0 eV for Ni(CO)4 → Ni + 4 CO, over twice CCSD(T)'s 1.9. No scored case had Co.", "enthalpy_at_25_°C_eV": {"ωB97M-V": -2.05, "ωB97M(2)": -1.94}}}, "doses": [{"dose": "CoCl2", "sum": "1/2 [CoCl2]2(g) + 2/3 SiN(CH3)2* → Co* + 2/3 SiCl3N(CH3)2(g)", "steps": [{"step": "[CoCl2]2(g) → 2 CoCl2*", "times": "1/2", "rev-vdW-DF2": [-5.48, 0.0, 3.7, 3.6, 3.3], "r²SCAN+rVV10": [-4.46, 0.0, 3.7, 3.5, 2.7], "optB88-vdW": [-5.31, 0.0, 3.7, 3.6, 3.1], "RPBE": [-3.5, 0.0, 3.1, 1.4, 0.1]}, {"step": "CoCl2* → CoCl* + Cl*", "rev-vdW-DF2": [-0.86, 0.24, 11.1, 11.6, 11.9], "r²SCAN+rVV10": [-1.0, 0.1, 12.6, 12.8, 12.9], "optB88-vdW": [-0.68, 0.35, 10.0, 10.6, 11.1], "RPBE": [-0.76, 0.34, 10.1, 10.7, 11.2], "bonds_at_the_saddle": "Co–Cl 2.44 Å", "log10_prefactor": 13.7}, {"step": "CoCl* → Co* + Cl*", "rev-vdW-DF2": [-0.51, 0.05, 11.8, 11.8, 11.9], "r²SCAN+rVV10": [-0.54, 0.11, 11.1, 11.3, 11.4], "optB88-vdW": [-0.54, 0.0, 12.3, 12.3, 12.3], "RPBE": [-0.55, 0.0, 12.5, 12.5, 12.4], "bonds_at_the_saddle": "Co–Cl 2.80 Å", "log10_prefactor": 12.3}, {"step": "SiN(CH3)2* + Cl* → SiClN(CH3)2*", "times": "2/3", "rev-vdW-DF2": [0.28, 0.68, 5.2, 6.5, 7.4], "r²SCAN+rVV10": [0.46, 0.97, 2.1, 3.9, 5.2], "optB88-vdW": [0.2, 0.58, 6.2, 7.3, 8.1], "RPBE": [0.59, 0.71, 4.9, 6.1, 6.9], "bonds_at_the_saddle": "Si–Cl 2.79 Å", "log10_prefactor": 12.4}, {"step": "SiClN(CH3)2* + Cl* → SiCl2N(CH3)2*", "times": "2/3", "rev-vdW-DF2": [-0.14, 0.18, 11.8, 12.1, 12.4], "r²SCAN+rVV10": [-0.08, 0.3, 10.5, 11.1, 11.5], "optB88-vdW": [-0.23, 0.09, 12.7, 12.9, 13.1], "RPBE": [-0.21, 0.0, 13.0, 13.1, 13.1], "bonds_at_the_saddle": "Si–Cl 2.62 Å", "log10_prefactor": 13.7}, {"step": "SiCl2N(CH3)2* + Cl* → SiCl3N(CH3)2*", "times": "2/3", "rev-vdW-DF2": [1.01, 1.38, -2.0, 0.6, 2.4], "r²SCAN+rVV10": [1.17, 1.53, -3.6, -0.8, 1.2], "optB88-vdW": [0.88, 1.35, -1.8, 0.8, 2.5], "RPBE": [0.54, 1.36, -1.9, 0.7, 2.5], "bonds_at_the_saddle": "Si–Cl 2.21 Å", "log10_prefactor": 12.7}, {"step": "SiCl3N(CH3)2* → SiCl3N(CH3)2(g)", "times": "2/3", "rev-vdW-DF2": [0.71, 0.71, 10.5, 11.6, 12.4], "r²SCAN+rVV10": [0.8, 0.8, 9.5, 10.8, 11.7], "optB88-vdW": [0.85, 0.85, 9.0, 10.4, 11.4], "RPBE": [-0.38, 0.0, 13.0, 13.1, 13.1], "log10_prefactor": 17.9}]}, {"dose": "SiH3N(CH3)2", "sum": "Co* + 5/3 SiH3N(CH3)2(g) → CoSi(s) + 2/3 SiN(CH3)2* + CH3NCH2(g) + 3 H2(g)", "steps": [{"step": "SiH3N(CH3)2(g) → SiH3N(CH3)2*", "times": "5/3", "rev-vdW-DF2": [-0.93, 0.0, 5.0, 4.9, 4.9], "r²SCAN+rVV10": [-1.09, 0.0, 5.0, 4.9, 4.9], "optB88-vdW": [-0.97, 0.0, 5.0, 4.9, 4.9], "RPBE": [0.11, 0.11, -2.1, -1.7, -1.3]}, {"step": "SiH3N(CH3)2* → SiH2N(CH3)2* + H*, with no saddle by assumption", "times": "5/3", "note": "Many starts of SiH3N(CH3)2* fell apart as they relaxed on the learned potential PET-MAD, so the simulation lets it split and rejoin with no saddle, beside any path that has one. DFT didn't test that.", "reaction_energy_eV": {"rev-vdW-DF2": -0.78, "r²SCAN+rVV10": -0.95, "optB88-vdW": -0.68, "RPBE": -0.63}}, {"step": "SiH2N(CH3)2* → SiHN(CH3)2* + H*", "times": "5/3", "rev-vdW-DF2": [0.04, 0.11, 13.0, 13.1, 13.1], "r²SCAN+rVV10": [-0.06, 0.08, 13.0, 13.1, 13.1], "optB88-vdW": [0.09, 0.15, 13.0, 13.1, 13.1], "RPBE": [-0.33, 0.0, 13.0, 13.1, 13.1], "bonds_at_the_saddle": "Si–H 2.18 Å", "log10_prefactor": 14.0}, {"step": "SiHN(CH3)2* → SiN(CH3)2* + H*", "times": "5/3", "rev-vdW-DF2": [-0.36, 0.18, 11.6, 11.8, 12.0], "r²SCAN+rVV10": [-0.58, 0.03, 13.0, 13.1, 13.1], "optB88-vdW": [-0.2, 0.25, 10.8, 11.2, 11.5], "RPBE": [-0.34, 0.08, 12.7, 12.8, 12.8], "bonds_at_the_saddle": "Si–H 2.28 Å", "log10_prefactor": 13.5}, {"step": "Co* → Co(s)", "reaction_energy_eV": {"rev-vdW-DF2": 1.18, "r²SCAN+rVV10": 1.08, "optB88-vdW": 1.07, "RPBE": 1.26}}, {"step": "2 H* → H2*", "times": "3", "rev-vdW-DF2": [0.13, 0.34, 10.7, 11.4, 11.8], "r²SCAN+rVV10": [0.29, 0.49, 9.2, 10.1, 10.7], "optB88-vdW": [0.09, 0.34, 10.7, 11.4, 11.8], "RPBE": [0.07, 0.31, 11.1, 11.7, 12.1], "bonds_at_the_saddle": "H–H 1.38 Å", "log10_prefactor": 14.4}, {"step": "H2* → H2(g)", "times": "3", "rev-vdW-DF2": [0.39, 0.39, 11.3, 11.8, 12.2], "r²SCAN+rVV10": [0.52, 0.52, 9.9, 10.7, 11.2], "optB88-vdW": [0.36, 0.36, 11.6, 12.1, 12.4], "RPBE": [0.22, 0.22, 13.0, 13.1, 13.1], "log10_prefactor": 15.3}, {"step": "SiClN(CH3)2* → N(CH3)2* + SiCl*", "rev-vdW-DF2": [-0.63, 0.48, 8.4, 9.3, 9.9], "r²SCAN+rVV10": [-0.84, 0.6, 7.2, 8.3, 9.0], "optB88-vdW": [-0.54, 0.47, 8.5, 9.4, 10.0], "RPBE": [-0.7, 0.32, 10.1, 10.7, 11.1], "bonds_at_the_saddle": "N–Si 2.81 Å", "log10_prefactor": 13.5}, {"step": "N(CH3)2* → CH3NCH2* + H*", "rev-vdW-DF2": [0.29, 1.18, 1.3, 3.3, 4.7], "r²SCAN+rVV10": [0.25, 1.14, 1.8, 3.7, 5.0], "optB88-vdW": [0.23, 1.27, 0.3, 2.5, 4.0], "RPBE": [0.12, 1.19, 1.3, 3.2, 4.6], "bonds_at_the_saddle": "C–H 1.58 Å", "log10_prefactor": 13.7}, {"step": "CH3NCH2* → CH3NCH2(g)", "rev-vdW-DF2": [1.89, 1.89, -1.8, 1.5, 3.9], "r²SCAN+rVV10": [2.09, 2.09, -3.9, -0.2, 2.4], "optB88-vdW": [1.98, 1.98, -2.7, 0.8, 3.2], "RPBE": [1.13, 1.13, 6.4, 8.3, 9.6], "log10_prefactor": 18.2}, {"step": "SiCl* → Cl* + Si*", "rev-vdW-DF2": [0.43, 0.95, 2.8, 4.5, 5.8], "r²SCAN+rVV10": [0.47, 1.23, -0.3, 2.0, 3.6], "optB88-vdW": [0.31, 0.86, 3.8, 5.4, 6.5], "RPBE": [0.6, 1.21, 0.0, 2.2, 3.8], "bonds_at_the_saddle": "Si–Cl 2.77 Å", "log10_prefactor": 12.9}, {"step": "SiN(CH3)2* + Cl* → SiClN(CH3)2*", "values": "as above"}, {"step": "1/2 Co(s) + Si* → 1/2 CoSi2(s)", "times": "2", "reaction_energy_eV": {"rev-vdW-DF2": -0.68, "r²SCAN+rVV10": -0.55, "optB88-vdW": -0.61, "RPBE": -0.56}}, {"step": "CoSi2(s) → CoSi(s) + Si*", "reaction_energy_eV": {"rev-vdW-DF2": 0.18, "r²SCAN+rVV10": 0.16, "optB88-vdW": 0.19, "RPBE": 0.08}}]}]}, "competing_reactions": {"fastest_steps_of_each_reactant_and_ligand": {"CoCl2*": [{"step": "CoCl2* → CoCl* + Cl*", "values": "as above"}, {"step": "CoCl2* + Si* → CoCl* + SiCl*", "note": "Its top is the highest of several saddles.", "rev-vdW-DF2": [-1.29, 0.44, 8.3, 9.1, 9.6], "r²SCAN+rVV10": [-1.47, 0.61, 6.4, 7.5, 8.3], "optB88-vdW": [-1.0, 0.42, 8.5, 9.2, 9.8], "RPBE": [-1.36, 0.44, 8.2, 9.0, 9.6], "bonds_at_the_saddle": "Co–Cl 2.17 Å, Cl–Si 2.92 Å", "log10_prefactor": 12.9}, {"step": "CoCl2* + SiH3* → CoCl* + SiH3Cl*", "note": "In DFT further bonds parted beyond its top.", "rev-vdW-DF2": [0.08, 1.06, 2.0, 3.9, 5.3], "r²SCAN+rVV10": [0.18, 0.87, 4.0, 5.6, 6.7], "optB88-vdW": [0.13, 1.04, 2.2, 4.1, 5.5], "RPBE": [0.0, 1.02, 2.4, 4.3, 5.6], "bonds_at_the_saddle": "Co–Cl 4.35 Å, Cl–Si 2.62 Å", "log10_prefactor": 13.3}, {"step": "CoCl2* → CoCl2(g)", "rev-vdW-DF2": [3.52, 3.52, -18.9, -12.5, -8.1], "r²SCAN+rVV10": [2.94, 2.94, -12.7, -7.4, -3.7], "optB88-vdW": [3.4, 3.4, -17.6, -11.5, -7.2], "RPBE": [2.27, 2.27, -5.7, -1.6, 1.2], "log10_prefactor": 18.4}], "SiH3N(CH3)2*": [{"step": "SiH3N(CH3)2* → SiH2N(CH3)2* + H*, with no saddle by assumption", "values": "as above"}, {"step": "SiH3N(CH3)2* → SiH2N(CH3)2* + H*", "note": "Its top is the highest of several saddles.", "rev-vdW-DF2": [-0.78, 0.11, 11.1, 11.3, 11.4], "r²SCAN+rVV10": [-0.95, 0.19, 10.2, 10.5, 10.8], "optB88-vdW": [-0.68, 0.08, 11.4, 11.5, 11.6], "RPBE": [-0.63, 0.07, 11.6, 11.7, 11.7], "bonds_at_the_saddle": "Si–H 1.52 Å", "log10_prefactor": 12.3}, {"step": "SiH3N(CH3)2* → SiH3N(CH3)2(g)", "rev-vdW-DF2": [0.93, 0.93, 9.0, 10.5, 11.5], "r²SCAN+rVV10": [1.09, 1.09, 7.3, 9.1, 10.3], "optB88-vdW": [0.97, 0.97, 8.5, 10.1, 11.2], "RPBE": [-0.11, 0.0, 13.0, 13.1, 13.1], "log10_prefactor": 18.7}]}, "the_precursor_alone": {"about": "One dose and purge of the precursor on the clean face at 400 °C, in rev-vdW-DF2's simulation.", "gases_given_off_less_taken_up_per_nm2": {"CoCl2(g)": -14, "Cl2(g)": 14, "[CoCl2]2(g)": -11, "SiCl4(g)": 9.7, "SiCl2(g)": 0.32}, "left_on_each_nm2": {"Co*": 5.0, "CoCl*": 4.9, "Cl*": 0.1}, "doubt": "For its gases to leave at 400 °C, the model's crowding has to weaken their binding: Cl2's by at least 1.6 eV. On a real face they may stay, or react in another way.", "one_of_its_routes": "CoCl2(g) → Co(s) + Cl2(g)", "steps": [{"step": "CoCl2(g) → CoCl2*", "rev-vdW-DF2": [-3.52, 0.0, 1.3, 2.7, 3.5], "r²SCAN+rVV10": [-2.94, 0.0, 2.1, 3.2, 3.7], "optB88-vdW": [-3.4, 0.0, 1.7, 3.0, 3.6], "RPBE": [-2.27, 0.0, 3.7, 3.8, 3.8]}, {"step": "CoCl2* → CoCl* + Cl*", "values": "as above"}, {"step": "CoCl* → Co* + Cl*", "values": "as above"}, {"step": "2 Cl* → Cl2(g)", "note": "No minimum was found for Cl2*, whose pieces stand for it.", "rev-vdW-DF2": [3.93, 3.93, -25.5, -18.3, -13.3], "r²SCAN+rVV10": [4.42, 4.42, -30.7, -22.6, -17.0], "optB88-vdW": [3.95, 3.95, -25.8, -18.6, -13.5], "RPBE": [3.21, 3.21, -17.9, -12.1, -8.0], "log10_prefactor": 16.2}, {"step": "Co* → Co(s)", "values": "as above"}]}, "by_thermodynamics": {"about": "Each reactant's most favourable overall reaction by itself or with the film, whatever its rate, among the calculated solids and this network's gases, by rev-vdW-DF2's free energy at 300 °C.", "CoCl2": {"reaction": "3 CoSi2(s) + [CoCl2]2(g) → 5 CoSi(s) + SiCl4(g)", "electronic energy, and free energy at 200, 300 and 400 °C with each gas at 1 bar, in eV": {"rev-vdW-DF2": [-6.18, -5.7, -5.6, -5.5], "r²SCAN+rVV10": [-4.84, -4.35, -4.26, -4.16], "optB88-vdW": [-5.68, -5.19, -5.1, -5.0], "RPBE": [-5.32, -4.83, -4.74, -4.64]}, "agreement": "The functionals agree on the sign at 300 °C, where they differ by up to 1.34 eV, or 27% of its mean size."}, "SiH3N(CH3)2": {"reaction": "7/4 CoSi2(s) + SiH3N(CH3)2(g) → 1/4 Si3N4(s) + 7/4 CoSi(s) + 2 SiC(s) + 9/2 H2(g)", "electronic energy, and free energy at 200, 300 and 400 °C with each gas at 1 bar, in eV": {"rev-vdW-DF2": [-1.85, -4.07, -4.39, -4.71], "r²SCAN+rVV10": [-1.9, -4.12, -4.44, -4.76], "optB88-vdW": [-1.97, -4.19, -4.51, -4.83], "RPBE": [-0.74, -2.96, -3.28, -3.61]}, "agreement": "The functionals agree on the sign at 300 °C, where they differ by up to 1.23 eV, or 30% of its mean size."}}, "decomposition_in_the_gas": {"method": "Single points in Gaussian bases in our DFT code, on PBE0-D3(BJ) structures, for the single steps that a search with the learned potential OrbMol-v2 found likeliest. Saddles have transition-state theory's rates, and bonds that break without one a ceiling, from rejoining at every collision. The rates are for 10 Pa of the vapour in 100 Pa of N2, and are forward ones alone, so less is lost where the products rejoin. Surfaces, chains and routes of several steps aren't counted, and can be far faster. Against 5 measured rates of silanes' and aluminium alkyls' eliminations at high pressure, the rates were off by a mean factor of 18.1 in ωB97M-V, 19.8 in PBE0-D3(BJ) and 86.0 in r²SCAN-D4. As free-energy barriers, in ωB97M-V, 8 differences between them of over 0.2 eV (0.68 on average) were 29% off, and 100% had the right sign. So ωB97M-V missed our pass mark (tenfold, with differences under 50% off and 85% right in sign). No transition metal's rate was checked, nor the slowing at low pressure. These rates aren't in the simulation.", "CoCl2": {"fastest_at_400_°C": "CoCl2 → CoCl + Cl", "doubts": ["The splitting of Co2Cl4 isn't counted as decomposition. In ωB97M-V, under 0.1% of the formula units in 10 Pa are single CoCl2 at 100 °C, and 99.2% at 400 °C. The total lacks their reactions with each other, and the oligomers' own channels."], "log10 of a ceiling on the calculated channels' forward rate per second at 200, 300 and 400 °C": {"ωB97M-V": [-34.8, -26.1, -20.5], "PBE0-D3(BJ)": [-35.9, -26.8, -21.1], "r²SCAN-D4": [-36.8, -27.6, -21.7], "ωB97M(2)": [-34.3, -25.6, -20.1], "CCSD(T)": [-36.7, -27.6, -21.9]}}, "SiH3N(CH3)2": {"fastest_at_400_°C": "SiH3N(CH3)2 → SiHN(CH3)2 + H2", "log10 of the calculated channels' forward rate per second at 200, 300 and 400 °C": {"ωB97M-V": [-14.8, -9.8, -6.3], "PBE0-D3(BJ)": [-13.4, -8.7, -5.3], "r²SCAN-D4": [-12.9, -8.3, -4.9], "ωB97M(2)": [-15.8, -10.6, -7.0], "CCSD(T)": [-15.0, -10.0, -6.5]}}}}, "simulated_growth": {"about": "Simulated every 25 °C. Growth is the metal's atoms a nm² in the last cycle, and counts from 0.15. It's unlimited, as in chemical vapour deposition, if it's over 30 or if a dose of the precursor by itself still deposits over a quarter as much after 200 to 1,900 s of it, on the shared steps, which lack any traps or routes that this cycle's add. That deposit may then still be changing, by tenfold or more. What one reactant deposits otherwise is named at about that share, and etching is a net loss of the metal. Such rates assume an endless supply of gas. Self-limited growth needn't be saturated, since the cycle may clear the residues that stop a reactant by itself. A window is where growth is self-limited, the metal's share of the deposit is within 9 at.% of the film's, the precursor doesn't go on depositing with its residues, and no foreign solid is named. One is named only if it's favoured at the end of every dose (in unlimited growth, of the precursor's), among the elements and the incomplete set of compounds, nearly all binary, that were calculated. The face also has to hold over one atom a nm² of each of its foreign elements, even if only in whole ligands, so a solid may be favoured within a window too. Of several, the one that gains most for each of its atoms is named, though another may be more stable. Where the cycles swing, and no solid passes that test in all of them, one that passes it in over half of them is named. All four functionals put every checked deposition from a halide, a carbonyl or RuO4 too far uphill, by about half of its enthalpy's mean size, so a lack of growth, or etching, may be false even where they agree.", "doubt": "For this halide the functionals may err downhill. rev-vdW-DF2's enthalpy of 1/2 [CoCl2]2(g) → Co(s) + Cl2(g) at 25 °C is 0.99 eV, 40% under ωB97M-V's 1.66 (which uses the metal's measured sublimation), and optB88-vdW's is near it. So their growth, above all by the precursor alone, may be false or begin too cold. Any metal from the precursor by itself grows at this compound face's rates, though it would soon cover the face, so such growth may be false. In rev-vdW-DF2 CoCl2's dose is over 10,000 times its vapour pressure at 50 to 225 °C, so it would probably just condense there. The model doesn't let it, so any growth there may be false. In rev-vdW-DF2 at 125 to 400 °C a dose converts or removes nearly all of the main solid in the one layer within reach, so with a deeper reach it might go on.", "rev-vdW-DF2": {"outcomes": {"50 to 100 °C": "self-limited growth, off the film's composition", "125 °C": "self-limited growth, off the film's composition, with solid C favoured; a dose converts or removes nearly all of the main solid within reach, so the amounts may depend on that assumed depth", "150 to 175 °C": "self-limited growth, with solid C favoured; a dose converts or removes nearly all of the main solid within reach, so the amounts may depend on that assumed depth", "200 to 250 °C": "unlimited growth, with solid CoCl2 favoured; a dose converts or removes nearly all of the main solid within reach, so the amounts may depend on that assumed depth", "275 to 650 °C": "unlimited growth, with solid C favoured; a dose converts or removes nearly all of the main solid within reach, so the amounts may depend on that assumed depth"}, "°C": [100, 150, 200, 250, 300, 350, 400], "Co in a cycle": [9.2, 11, 31, 43, 46, 48, 58], "Si in a cycle": [0.1, 17, 62, 87, 91, 97, 120], "Co from the precursor alone": [0.0058, 0, 0.02, 0.19, 1.2, 5.0, 14], "where_the_layer_swings_from_cycle_to_cycle_so_that_the_last_ones'_mean_is_given": "175 °C"}, "r²SCAN+rVV10": {"outcomes": {"50 °C": "self-limited growth, off the film's composition, with solid CoCl2 favoured", "75 to 125 °C": "self-limited growth, off the film's composition, with solid C favoured", "150 to 175 °C": "self-limited growth, off the film's composition", "200 °C": "self-limited growth, off the film's composition, with solid Si3N4 favoured", "225 to 250 °C": "self-limited growth, off the film's composition, with solid Si3N4 favoured; a dose converts or removes nearly all of the main solid within reach, so the amounts may depend on that assumed depth", "275 °C": "self-limited growth, off the film's composition; a dose converts or removes nearly all of the main solid within reach, so the amounts may depend on that assumed depth", "300 to 650 °C": "unlimited growth, with solid C favoured; a dose converts or removes nearly all of the main solid within reach, so the amounts may depend on that assumed depth"}, "°C": [100, 150, 200, 250, 300, 350, 400], "Co in a cycle": [8.0, 9.1, 10, 10, 32, 46, 45], "Si in a cycle": [0, 0.05, 1.1, 10, 64, 93, 90], "Co from the precursor alone": [0, 0.008, 0, 0, 0, 0, 0], "still_changing_in_the_last_cycle": "225 °C", "where_the_layer_swings_from_cycle_to_cycle_so_that_the_last_ones'_mean_is_given": "250 °C"}, "optB88-vdW": {"outcomes": {"50 °C": "self-limited growth, off the film's composition", "75 to 100 °C": "self-limited growth, off the film's composition, with solid C favoured", "125 °C": "self-limited growth, off the film's composition", "150 °C": "self-limited growth, off the film's composition; a dose converts or removes nearly all of the main solid within reach, so the amounts may depend on that assumed depth", "175 °C": "self-limited growth, off the film's composition, with solid C favoured; a dose converts or removes nearly all of the main solid within reach, so the amounts may depend on that assumed depth", "200 to 250 °C": "unlimited growth, with solid CoCl2 favoured; a dose converts or removes nearly all of the main solid within reach, so the amounts may depend on that assumed depth", "275 to 650 °C": "unlimited growth, with solid C favoured; a dose converts or removes nearly all of the main solid within reach, so the amounts may depend on that assumed depth"}, "°C": [100, 150, 200, 250, 300, 350, 400], "Co in a cycle": [11, 18, 40, 47, 44, 44, 44], "Si in a cycle": [1.5, 6.1, 81, 93, 89, 89, 89], "Co from the precursor alone": [0, 0, 0, 0.0095, 0.072, 0.36, 1.1]}, "RPBE": {"outcomes": {"50 to 125 °C": "no growth of CoSi2", "150 to 225 °C": "self-limited growth, off the film's composition, with solid C favoured", "250 to 375 °C": "self-limited growth, off the film's composition", "400 to 525 °C": "self-limited growth, off the film's composition; a dose converts or removes nearly all of the main solid within reach, so the amounts may depend on that assumed depth", "550 to 650 °C": "self-limited growth, off the film's composition, with solid C favoured; a dose converts or removes nearly all of the main solid within reach, so the amounts may depend on that assumed depth"}, "°C": [100, 150, 200, 250, 300, 350, 400], "Co in a cycle": [0.04, 0.23, 0.32, 0.82, 1.4, 1.6, 2.6], "Si in a cycle": [0, 0, 0, 0.028, 0.025, 0.13, 0.52], "Co from the precursor alone": [0, 0, 0, 0.024, 0, 0, 0], "still_changing_in_the_last_cycle": "100 to 125 °C", "at_125_°C_where_the_cycles_give_no_growth": {"left_on_each_nm2": {"Co*": 5.0, "CoCl*": 5.0, "SiN(CH3)2*": 1.4, "SiCl2N(CH3)2*": 1.1}, "most_limiting_step": "SiH3N(CH3)2(g) → SiH3N(CH3)2*, in the dose and purge of SiH3N(CH3)2. Its barrier on the bare face is 0.11 eV. Made ten times faster both ways, it raises the growth a few cycles later from 0.14 to 0.26, the most of 8 tried that pile up no residue. Over the last 20 of 200 more cycles the mean growth is 0.26 with that haste, and 0.14 without."}}, "rev-vdW-DF2, if every adsorbate crowds every other": {"50 to 125 °C": "no growth of CoSi2, with solid CoCl2 favoured", "150 to 225 °C": "no growth of CoSi2", "250 to 275 °C": "unlimited growth, off the film's composition, with solid CoCl2 favoured", "300 to 650 °C": "unlimited growth, off the film's composition"}, "rev-vdW-DF2, if a metal atom can join or leave the film with one halogen, as at a kink": {"50 to 100 °C": "self-limited growth, off the film's composition", "125 °C": "self-limited growth, off the film's composition, with solid C favoured; a dose converts or removes nearly all of the main solid within reach, so the amounts may depend on that assumed depth", "150 to 175 °C": "self-limited growth, with solid C favoured; a dose converts or removes nearly all of the main solid within reach, so the amounts may depend on that assumed depth", "200 to 250 °C": "unlimited growth, with solid CoCl2 favoured; a dose converts or removes nearly all of the main solid within reach, so the amounts may depend on that assumed depth", "275 to 650 °C": "unlimited growth, with solid C favoured; a dose converts or removes nearly all of the main solid within reach, so the amounts may depend on that assumed depth"}}, "one_simulated_cycle": {"about": "Cycle 100 of rev-vdW-DF2's simulation at 125 °C, on each nm². Only the largest amounts are given.", "doses": [{"dose": "CoCl2", "gases_given_off_less_taken_up": {"[CoCl2]2(g)": -4.3, "SiCl3N(CH3)2(g)": 3.8, "SiCl4(g)": 2.3, "CoCl2(g)": -1.7, "CH3NCH2(g)": 0.097, "HCN(g)": 0.037, "C2H2(g)": 0.02}, "left_after_its_purge": {"Co*": 5.0, "Cl*": 3.5, "CH3NCH*": 3.1, "CoCl*": 0.23, "CH3N*": 0.21}, "change_in_solids": {"Co2Si(s)": 7.6, "CoSi(s)": -6.7, "Co(s)": 0.7, "CoSi2(s)": -0.55}}, {"dose": "SiH3N(CH3)2", "gases_given_off_less_taken_up": {"H2(g)": 33, "SiH3N(CH3)2(g)": -17, "CH3NCH2(g)": 13, "SiCl3N(CH3)2(g)": 0.029, "SiHCl3(g)": 0.019, "SiCl2(g)": 0.012}, "left_after_its_purge": {"SiCl*": 3.5, "Co*": 3.5, "CH3NCH*": 3.2, "SiN(CH3)2*": 2.1, "N(CH3)2*": 1.6, "CH3N*": 0.25}, "change_in_solids": {"CoSi(s)": 16, "Co2Si(s)": -7.6, "CoSi2(s)": 1.4, "Co(s)": -0.7}}]}, "simulated_window_up_to_400_°C": {"rev-vdW-DF2": "none", "r²SCAN+rVV10": "none", "optB88-vdW": "none", "RPBE": "none", "agreement": "No functional has one.", "rev-vdW-DF2, if every adsorbate crowds every other": "none", "rev-vdW-DF2, if a metal atom can join or leave the film with one halogen, as at a kink": "none", "self-limited growth, without the window's other conditions": {"rev-vdW-DF2": "50 to 175 °C", "r²SCAN+rVV10": "50 to 275 °C", "optB88-vdW": "50 to 175 °C", "RPBE": "150 to 400 °C"}}}